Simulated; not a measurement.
{"series": "The ions of MnIₙ, in the gas", "what_changes": "the number of I ligands, n", "about": "These values are gathered from the members' own records, and the series may have further members that aren't given here. A pair of members is compared in the methods that have both. The methods disagree on it if two put it in opposite orders, each by more than any stated margin, and it's otherwise too close to tell if one is within that margin. Signs are counted likewise. A percentage is null where the mean size is within the margin. Agreement between methods doesn't show that they're right.", "quantities": [{"quantity": "the vertical ionisation energy, in eV", "methods_and_checks": ["Single points in PySCF, in a triple-zeta basis with diffuse functions (quadruple zeta for CCSD(T)), on ωB97X-D3(BJ) structures, with a shared spin–orbit shift and, unless the value is vertical, zero-point energy. A member may never have been made. The check that follows covers only the members that are marked as within it. On 24 measured vertical ionisation energies of transition metals' compounds (d⁰ and d¹⁰ halides and oxides, metallocenes and two carbonyls), ωB97M-V is off by a mean of 0.22 eV (2.3%), which passes the limit of 5% that was set beforehand, as do its trends."], "members": [{"member": "MnI", "ωB97M-V": 7.57, "PBE0-D3(BJ)": 7.63, "r²SCAN-D4": 7.7, "B2GP-PLYP-D3(BJ)": 7.59, "CCSD(T)": 7.66}, {"member": "MnI2", "note": "The spin–orbit shift, which is only rough for a transition metal's ions, is 0.33 eV for this value. In ωB97M-V, MnI2⁺ at the neutral's structure is a mixture of spins (⟨S²⟩ is 6.85, against 6.00 for a pure quintet), and no energy is corrected for that.", "ωB97M-V": 9.46, "PBE0-D3(BJ)": 9.05, "r²SCAN-D4": 8.86, "B2GP-PLYP-D3(BJ)": 9.28, "CCSD(T)": 9.4}, {"member": "MnI3", "note": "In ωB97M-V, MnI3⁺ at the neutral's structure is a mixture of spins (⟨S²⟩ is 5.45, against 3.75 for a pure quartet), and no energy is corrected for that. The run of MnI3⁺ at the neutral's structure with spin–orbit coupling didn't converge in its own spin, so its values lack that shift. Its own record has more doubts.", "ωB97M-V": 9.23, "PBE0-D3(BJ)": 8.97, "r²SCAN-D4": 8.77, "B2GP-PLYP-D3(BJ)": 9.2, "CCSD(T)": 9.2}], "agreement": {"margin": 0.05, "all methods": {"on_each_member's_sign": {"agree": 3, "disagree": 0}, "on_each_pair's_order": {"agree": 3, "disagree": 0}}, "PBE0-D3(BJ) against ωB97M-V": {"on_each_member's_sign": {"agree": 3, "disagree": 0}, "on_each_pair's_order": {"agree": 3, "disagree": 0}, "mean_difference": -0.203, "mean_absolute_difference_as_percent_of_the_mean_size": 2.8, "mean_absolute_difference_in_changes_between_members_as_percent_of_their_mean_size": 24.9}, "r²SCAN-D4 against ωB97M-V": {"on_each_member's_sign": {"agree": 3, "disagree": 0}, "on_each_pair's_order": {"agree": 3, "disagree": 0}, "mean_difference": -0.31, "mean_absolute_difference_as_percent_of_the_mean_size": 4.5, "mean_absolute_difference_in_changes_between_members_as_percent_of_their_mean_size": 38.6}, "B2GP-PLYP-D3(BJ) against ωB97M-V": {"on_each_member's_sign": {"agree": 3, "disagree": 0}, "on_each_pair's_order": {"agree": 3, "disagree": 0}, "mean_difference": -0.0633, "mean_absolute_difference_as_percent_of_the_mean_size": 0.9, "mean_absolute_difference_in_changes_between_members_as_percent_of_their_mean_size": 10.6}, "CCSD(T) against ωB97M-V": {"on_each_member's_sign": {"agree": 3, "disagree": 0}, "on_each_pair's_order": {"agree": 3, "disagree": 0}, "mean_difference": 0.0, "mean_absolute_difference_as_percent_of_the_mean_size": 0.7, "mean_absolute_difference_in_changes_between_members_as_percent_of_their_mean_size": 7.9}}}, {"quantity": "the adiabatic ionisation energy, in eV", "methods_and_checks": ["Single points in PySCF, in a triple-zeta basis with diffuse functions (quadruple zeta for CCSD(T)), on ωB97X-D3(BJ) structures, with a shared spin–orbit shift and, unless the value is vertical, zero-point energy. A member may never have been made. Each ion has the lowest form that any start reached. Other isomers weren't searched for, and may lie lower. The check that follows covers only the members that are marked as within it. On 23 measured adiabatic ionisation energies of transition metals' compounds (small oxides, carbonyls, Cp compounds and three monofluorides), ωB97M-V is off by a mean of 0.22 eV (2.9%), which passes the limit of 5% that was set beforehand, as do its trends."], "members": [{"member": "MnI", "ωB97M-V": 7.5, "PBE0-D3(BJ)": 7.56, "r²SCAN-D4": 7.61, "B2GP-PLYP-D3(BJ)": 7.55, "CCSD(T)": 7.62}, {"member": "MnI2", "note": "The spin–orbit shift, which is only rough for a transition metal's ions, is 0.33 eV for this value. The septet of MnI2⁺ lies too close to its quintet to be sure of its spin. Its own record has more doubts.", "ωB97M-V": 9.36, "PBE0-D3(BJ)": 9.12, "r²SCAN-D4": 8.95, "B2GP-PLYP-D3(BJ)": 9.33, "CCSD(T)": 9.37}, {"member": "MnI3", "note": "MnI3⁺ has 1 new I–I contact at a bonding distance (2.66 Å). So this value isn't comparable with an intact ion's. In ωB97M-V, MnI3 is a mixture of spins (⟨S²⟩ is 6.90, against 6.00 for a pure quintet), and no energy is corrected for that.", "ωB97M-V": 8.56, "PBE0-D3(BJ)": 8.54, "r²SCAN-D4": 8.66, "B2GP-PLYP-D3(BJ)": 8.49, "CCSD(T)": 8.42}], "agreement": {"margin": 0.05, "all methods": {"on_each_member's_sign": {"agree": 3, "disagree": 0}, "on_each_pair's_order": {"agree": 3, "disagree": 0}}, "PBE0-D3(BJ) against ωB97M-V": {"on_each_member's_sign": {"agree": 3, "disagree": 0}, "on_each_pair's_order": {"agree": 3, "disagree": 0}, "mean_difference": -0.0667, "mean_absolute_difference_as_percent_of_the_mean_size": 1.3, "mean_absolute_difference_in_changes_between_members_as_percent_of_their_mean_size": 16.1}, "r²SCAN-D4 against ωB97M-V": {"on_each_member's_sign": {"agree": 3, "disagree": 0}, "on_each_pair's_order": {"agree": 3, "disagree": 0}, "mean_difference": -0.0667, "mean_absolute_difference_as_percent_of_the_mean_size": 2.4, "mean_absolute_difference_in_changes_between_members_as_percent_of_their_mean_size": 28.0}, "B2GP-PLYP-D3(BJ) against ωB97M-V": {"on_each_member's_sign": {"agree": 3, "disagree": 0}, "on_each_pair's_order": {"agree": 3, "disagree": 0}, "mean_difference": -0.0167, "mean_absolute_difference_as_percent_of_the_mean_size": 0.6, "mean_absolute_difference_in_changes_between_members_as_percent_of_their_mean_size": 6.5}, "CCSD(T) against ωB97M-V": {"on_each_member's_sign": {"agree": 3, "disagree": 0}, "on_each_pair's_order": {"agree": 3, "disagree": 0}, "mean_difference": -0.00333, "mean_absolute_difference_as_percent_of_the_mean_size": 1.1, "mean_absolute_difference_in_changes_between_members_as_percent_of_their_mean_size": 14.0}}}, {"quantity": "the adiabatic electron affinity, in eV", "methods_and_checks": ["Single points in PySCF, in a triple-zeta basis with diffuse functions (quadruple zeta for CCSD(T)), on ωB97X-D3(BJ) structures, with a shared spin–orbit shift and, unless the value is vertical, zero-point energy. A member may never have been made. Each ion has the lowest form that any start reached. Other isomers weren't searched for, and may lie lower. The check that follows covers only the members that are marked as within it. On 36 measured adiabatic electron affinities of transition metals' compounds (mostly oxides and carbonyls, with only two halides), ωB97M-V is off by a mean of 0.20 eV (9.8%), which passes the limit of 12% that was set beforehand, as do its trends."], "members": [{"member": "MnI", "ωB97M-V": 1.73, "PBE0-D3(BJ)": 1.37, "r²SCAN-D4": 1.24, "B2GP-PLYP-D3(BJ)": 1.55, "CCSD(T)": 1.6}, {"member": "MnI2", "note": "In the reference determinant of B2GP-PLYP-D3(BJ), MnI2⁻ is a mixture of spins (⟨S²⟩ is 6.56, against 6.00 for a pure quintet), which makes B2GP-PLYP-D3(BJ) less sure.", "ωB97M-V": 1.83, "PBE0-D3(BJ)": 1.51, "r²SCAN-D4": 1.49, "B2GP-PLYP-D3(BJ)": 1.45, "CCSD(T)": 1.52}, {"member": "MnI3", "note": "In ωB97M-V, MnI3 is a mixture of spins (⟨S²⟩ is 6.90, against 6.00 for a pure quintet), and no energy is corrected for that.", "ωB97M-V": 4.59, "PBE0-D3(BJ)": 4.38, "r²SCAN-D4": 4.31, "B2GP-PLYP-D3(BJ)": 4.51, "CCSD(T)": 4.62}], "agreement": {"margin": 0.05, "all methods": {"on_each_member's_sign": {"agree": 3, "disagree": 0}, "on_each_pair's_order": {"agree": 2, "disagree": 1}}, "PBE0-D3(BJ) against ωB97M-V": {"on_each_member's_sign": {"agree": 3, "disagree": 0}, "on_each_pair's_order": {"agree": 3, "disagree": 0}, "mean_difference": -0.297, "mean_absolute_difference_as_percent_of_the_mean_size": 10.9, "mean_absolute_difference_in_changes_between_members_as_percent_of_their_mean_size": 5.2}, "r²SCAN-D4 against ωB97M-V": {"on_each_member's_sign": {"agree": 3, "disagree": 0}, "on_each_pair's_order": {"agree": 3, "disagree": 0}, "mean_difference": -0.37, "mean_absolute_difference_as_percent_of_the_mean_size": 13.6, "mean_absolute_difference_in_changes_between_members_as_percent_of_their_mean_size": 7.3}, "B2GP-PLYP-D3(BJ) against ωB97M-V": {"on_each_member's_sign": {"agree": 3, "disagree": 0}, "on_each_pair's_order": {"agree": 2, "disagree": 1}, "mean_difference": -0.213, "mean_absolute_difference_as_percent_of_the_mean_size": 7.9, "mean_absolute_difference_in_changes_between_members_as_percent_of_their_mean_size": 10.5}, "CCSD(T) against ωB97M-V": {"on_each_member's_sign": {"agree": 3, "disagree": 0}, "on_each_pair's_order": {"agree": 2, "disagree": 1}, "mean_difference": -0.137, "mean_absolute_difference_as_percent_of_the_mean_size": 5.8, "mean_absolute_difference_in_changes_between_members_as_percent_of_their_mean_size": 11.9}}}, {"quantity": "the peak of the total cross section for ionisation by electrons, in Å²", "methods_and_checks": ["The binary-encounter-Bethe (BEB) model, on PySCF's Hartree–Fock orbitals with its threshold moved to DFT's ionisation energy, or on G₀W₀'s levels from ωB97X-D3(BJ). Both have core potentials beyond Ne. On 1 measured peak cross section of a transition metal's compound, BEB on Hartree–Fock's levels is off by 0.30 Å² (2.0%), but that is too few to judge."], "members": [{"member": "MnI", "BEB on Hartree–Fock's levels": 9.66, "BEB on G₀W₀'s levels": 10.0}, {"member": "MnI2", "BEB on Hartree–Fock's levels": 13.7, "BEB on G₀W₀'s levels": 14.4}, {"member": "MnI3", "note": "In ωB97M-V, MnI3 is a mixture of spins (⟨S²⟩ is 6.90, against 6.00 for a pure quintet), and no energy is corrected for that.", "BEB on Hartree–Fock's levels": 18.0, "BEB on G₀W₀'s levels": 19.6}], "agreement": {"BEB on G₀W₀'s levels against BEB on Hartree–Fock's levels": {"on_each_member's_sign": {"agree": 3, "disagree": 0}, "on_each_pair's_order": {"agree": 3, "disagree": 0}, "mean_difference": 0.88, "mean_absolute_difference_as_percent_of_the_mean_size": 6.4, "mean_absolute_difference_in_changes_between_members_as_percent_of_their_mean_size": 15.1}}}, {"quantity": "the mean static electronic polarisability, in Å³", "methods_and_checks": ["ωB97M-V without its VV10 term, in PySCF, with all electrons in x2c-TZVPPall and diffuse functions. The polarisability is the electronic part alone, from the dipole in small static fields. The check that follows covers only the members that are marked as within it. On 16 measured polarisabilities (of hydrides, halides, three metallocenes and OsO4), ωB97M-V is off by a mean of 0.31 Å³ (3.6%), which passes the limit of 6% that was set beforehand, as do its trends."], "members": [{"member": "MnI", "ωB97M-V": 12.5}, {"member": "MnI2", "ωB97M-V": 15.1}, {"member": "MnI3", "note": "In ωB97M-V, MnI3 is a mixture of spins (⟨S²⟩ is 6.90, against 6.00 for a pure quintet), and no energy is corrected for that.", "ωB97M-V": 22.0}]}]}